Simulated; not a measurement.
{"formula": "CoSb3", "space_group": "Im-3", "property": "the electronic and static permittivities, Born charges and optical vibrations at Γ", "method": {"name": "the dielectric response, starting from the crystal as relaxed in HSEsol", "program": "our DFT code", "as_run": ["Our DFT code calculated the response to a field and the vibrations at Γ by perturbation theory in HSEsol, for the relaxed crystal. The force constants come from a coarser k-mesh than usual, and are corrected by the change that r²SCAN shows between the two."], "in_general": "Perturbation theory gives the electronic permittivity and, except in most magnets, the Born charges. Where it can't take the ground state's functional, another stands in. Harmonic vibrations give the ions' part. Against measurements, r²SCAN's electronic permittivity was typically 5% off (HSE06's 2%), at worst 31% high or 66% low, and the top frequency 3%. Across 120 crystals, r²SCAN's static permittivity was typically 4% off below 20, and 21% above. Our DFT code gives the electrons' response and force constants. A repeat uses VASP. Our own scripts take slopes where runs give only forces or Berry phases, impose symmetry and sum rules, find the modes, and apply Gonze and Lee's formulas."}, "notes": ["Our DFT code calculated the response to a field and the vibrations at Γ by perturbation theory in HSEsol, for the relaxed crystal. The force constants come from a coarser k-mesh than usual, and are corrected by the change that r²SCAN shows between the two."], "caution": "Some of these results are doubtful; see the notes after them.", "values": {"electronic_permittivity": null, "static_permittivity": null, "refractive_index": null, "birefringence": null, "lowest_optical_vibration_at_Γ_in_cm⁻¹": null, "highest_vibration_at_Γ_without_the_longitudinal_shift_in_cm⁻¹": null, "highest_vibration_at_Γ_with_the_longitudinal_shift_in_cm⁻¹": null}, "structure": {"cell": {"a": 8.923}, "sites": [["Co", "8c", 0.25, 0.25, 0.25], ["Sb", "24g", 0, 0.1585, 0.3345]], "relaxed_in": "HSEsol", "starting_structure": "a measured one from the Crystallography Open Database"}, "notes_on_the_results": {"notes": ["This tool's values are printed only as calculated, and are too unsure to count as results. The response to a field didn't converge with the k-points of our usual mesh, and no finer one was run. Our DFT code puts the error of ε∞ at 2.1.", "Electronic permittivity ε∞, with the ions held: 22.14. Well below the gap and above the vibrations, the mean gives a refractive index of 4.705.", "Born charges in e, as means over directions: Co −5.47 (principal values −5.89, −5.89 and −4.62), Sb +1.82 (principal values +1.40, +1.45 and +2.62).", "Static permittivity, with the ions free and the cell held: 27.9. Of the 5.77 that the ions add to the mean, 1.93 comes from the vibration at 264 cm⁻¹ (kinetic energy 87% Co and 13% Sb), 1.56 from that at 128 cm⁻¹ (90% Sb) and 1.33 from that at 293 cm⁻¹ (84% Co and 16% Sb). The polar vibrations' mean frequency, weighted by what each adds and taken over inverse squares, is 192 cm⁻¹.", "Optical vibrations at Γ, without the longitudinal shift, run from 87 to 293 cm⁻¹, and number 45. The lowest one's kinetic energy is 98% Sb, and the highest one's 84% Co and 16% Sb. With the field that a long polar wave brings, the highest frequency in any direction is 307 cm⁻¹."], "on_the_method": {"caveats": ["This tool's values are printed only as calculated, and are too unsure to count as results."]}}, "run_times": {"this_calculation": ["Our DFT code, HSEsol DFPT Γ-point phonons with their ground state (16 atoms, 3×3×3 k-mesh): 24 min on 32 vCPUs (Intel Xeon).", "Our DFT code, r²SCAN DFPT Γ-point phonons with their ground state, 2 runs (16 atoms): 99 s (3×3×3 k-mesh) and 7.2 min (5×5×5 k-mesh) on 16 vCPUs (AMD EPYC).", "Our DFT code, HSEsol single point (16 atoms, 3×3×3 k-mesh): 54 s on 16 vCPUs (AMD EPYC).", "Our DFT code, HSEsol DFPT permittivity and Born charges with their ground state (16 atoms, 3×3×3 k-mesh, 8×8×8 k-mesh for the field's response in a reduced basis, 2×2×2 k-mesh for the exact exchange in that response): 16 min on 32 vCPUs (AMD EPYC).", "Together these used 24 vCPU-hours."]}}